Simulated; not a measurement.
{"formula": "TaVB", "space_group": "Pnma", "property": "optical response and colour of a metal", "method": {"name": "r²SCAN", "program": "dft", "known_error": "In our tests on 21 metals, its reflectance near 633 nm missed the measured one by 4 percentage points in the median, but by 19 to 28 in copper, TiN and AuAl₂, and in an earlier test by 38 in VN."}, "notes": ["The spectrum is that of independent particles, without local fields or spin–orbit coupling. The free electrons' damping isn't calculated, but taken as 0.1 eV. The transitions between bands are smeared by 0.1 eV, and their lifetimes, which would smooth peaks and dips, are left out.", "A reflectance is a flat surface's at normal incidence, and the colour is that of its mirror reflection in daylight. They and ε are means over polarisations. The film is free-standing and has that mean ε, and the sunlight is AM1.5G. The sphere is far smaller than the wavelength, and a value for a range is a mean over photon energy. The dip is the lowest clear local minimum from 390 to 750 nm, and its place is only rough.", "The lowest plasmon is taken as the first energy at which ε₁ rises through zero with an ε₂ under 2, or under 5 if that zero is sharp. The strongest peak of energy loss can lie far higher. Over 8 eV ε₁ often grazes zero, so the plasmon can be many eV wide, and another zero could have counted. Its energy hasn't been tested against measurement."], "values": {"unscreened_plasma_energy_of_free_electrons_eV": 3.49, "least_unscreened_plasma_energy_over_polarisations_eV": 2.86, "polarisation_of_plasmon_and_onset": "along b", "lowest_plasmon_eV": 22.48, "interband_onset_eV": null, "reflectance_percent": {"450 nm": 48, "550 nm": 53, "633 nm": 54, "650 nm": 54}, "permittivity_at_633_nm": {"ε1": 3.5, "ε2": 23}, "dip_in_reflectance": {"wavelength_nm": 410, "reflectance_percent": 46}, "interband_ε2": {"0.5 eV": 72, "0.75 eV": 51, "1 eV": 35, "1.25 eV": 29, "1.5 eV": 27, "2 eV": 23, "3 eV": 15, "5 eV": 12}, "colour_CIELAB": {"L*": 78, "a*": 0, "b*": 4, "C*": 4}, "sunlight_absorbed_by_an_opaque_piece_percent": 43, "daylight_through_a_10_nm_film_percent": 21, "width_of_hyperbolic_range_eV": 0.0, "absorption_of_a_small_sphere_in_water_um2_per_um3": {"400 to 700 nm": 12, "700 to 1350 nm": 4.7}, "mean_interband_ε2_from_800_to_2500_nm": 41}, "structure": {"cell": {"a": 6.068, "b": 3.187, "c": 7.429}, "sites": [["Ta", "4c", 0.0389, 0.25, 0.1699], ["V", "4c", 0.1344, 0.25, 0.5559], ["B", "4c", 0.2589, 0.25, 0.8591]], "relaxed_in": "r²SCAN", "starting_structure": "a calculated one from the Alexandria database"}, "ground_state": {"method": "r²SCAN", "program": "dft", "energy_above_hull_meV_per_atom": 51, "magnetic_order": "none"}, "notes_on_the_results": {"notes": ["The free electrons' plasma energy is 3.49 eV (3.1 along a, 4.3 along b and 2.9 along c). The plasmon is given for light polarised along b, where the crystal conducts best. That polarisation's ε₁ first rises through zero at 1.08 eV, but with an ε₂ of 25 that is too damped to count as a plasmon. The lowest zero that is sharp, or has little loss, is the plasmon at 22.48 eV.", "For light polarised along b, the ε₂ of the transitions between bands is already over 1 at 0.3 eV, the lowest energy that is looked at, so no onset is given. A clear window, in which it stays under 1 just above the plasmon, is looked for only where the plasmon lies under 5 eV.", "At 633 nm, depending on the polarisation, it reflects 53% along a, 54% along b and 55% along c, a contrast of 2 points.", "The absorption of a small sphere of it in water has no strong, clear peak between 0.5 and 5 eV, but rises to 43 μm² per μm³ by 5 eV. The sphere's plasmon needs ε₁ near −3.5 and a small ε₂.", "From 0.38 eV to 1.45 eV, ε₁ is negative for one polarisation and positive for another, and that is the widest of several such stretches. But to count as hyperbolic it has to be larger in size than ε₂ in both, and no such range is 0.05 eV wide. Within that stretch it comes nearest at 0.97 eV, where ε is −15 + 47i along a, −6.6 + 27i along b and 9.8 + 39i along c."]}, "run_times": {"this_property": ["r²SCAN single point with independent-particle optics (12 atoms, 400 k-points, 200-point k-mesh for the optics, 147 bands, k·p interpolation between the k-points): 1.8 min on 4 vCPUs (AMD EPYC)."]}}